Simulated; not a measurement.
{"formula": "HgCdF5", "space_group": "C2/c", "property": "electric field gradients and quadrupole couplings", "method": {"name": "r²SCAN", "program": "dft", "known_error": "These runs use the DFT code's usual PAW data, as the ground state did."}, "notes": ["The gradients are for atoms at rest. Vzz is the tensor's principal value of largest size. A coupling is the size of eQVzz/h, for the isotope's tabulated quadrupole moment Q (Stone, IAEA, INDC(NDS)-0833, 2021). A site's number counts its element's sites in the structure's order.", "Spin–orbit coupling is left out, which can move the gradients at and beside Hg. In our tests it moved some heavy elements' by next to nothing, and Bi's in Bi₂Se₃ by over half.", "We haven't compared a gradient at Hg with measurement, so the known error doesn't cover it.", "The gradients are those of the magnetic state, whose order, uneven filling of the orbitals or slight distortion can give a site a gradient or an asymmetry that the structure's symmetry forbids. Where it makes a site's atoms differ, the largest is given. An NQR line leaves out the hyperfine field of that order, which would split it.", "The remaining notes are on the crystal's structure and ground state.", "r²SCAN can choose the wrong magnetic order, or give one to a crystal that really has none."], "caution": "Some of these results are doubtful; see the notes after them.", "values": {"sites": {"Hg": {"Vzz_1e21_V_per_m2": -12.5, "asymmetry": 0.24, "Vzz_axis": "at 89° to its shortest bond (to F)", "isotope": "201Hg", "quadrupole_coupling_size_MHz": 117, "highest_NQR_line_MHz": 58.9}, "Cd": {"Vzz_1e21_V_per_m2": -6.0, "asymmetry": 0.92}, "F1": {"Vzz_1e21_V_per_m2": -8.85, "asymmetry": 0.23}, "F2": {"Vzz_1e21_V_per_m2": 15.5, "asymmetry": 0.44}, "F3": {"Vzz_1e21_V_per_m2": 23.1, "asymmetry": 0.02}}}, "structure": {"cell": {"a": 9.396, "b": 6.748, "c": 8.28, "beta": 116.35}, "sites": [["Hg", "4a", 0, 0, 0], ["Cd", "4e", 0, 0.4701, 0.25], ["F", "4e", 0, 0.1518, 0.25], ["F", "8f", 0.013, 0.3127, 0.9563], ["F", "8f", 0.2431, 0.0208, 0.6327]], "relaxed_in": "r²SCAN", "starting_structure": "a calculated one from the Alexandria database"}, "ground_state": {"method": "r²SCAN", "program": "dft", "energy_above_hull_meV_per_atom": 84, "magnetic_order": "antiferromagnetic"}, "notes_on_the_results": {"notes": ["Where the asymmetry is near 1, Vzz's sign and axis say little.", "The remaining notes are on the crystal's structure and ground state.", "The ground state's band edges weren't searched for again with spin–orbit coupling, so its gap with that may be too wide.", "In r²SCAN, a gap as narrow as this crystal's is often half the real one, or less."]}, "run_times": {"this_property": ["r²SCAN single point with electric field gradients (28 atoms, 240 k-points, spin-polarised): 2.6 min on 16 vCPUs (Intel Xeon)."]}}